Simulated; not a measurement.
{"formula": "Ba3Sn2Bi3", "space_group": "C2/m", "property": "Mössbauer parameters", "of": {"nucleus": "119Sn"}, "method": {"name": "r²SCAN+rVV10", "program": "dft", "known_error": "In our tests its isomer shifts missed 27 measured ones by 0.12 mm/s on average, and its splittings were typically a quarter off, and too large for tin(II)."}, "notes": ["The parameters are for atoms at rest. Velocities are for the γ ray of 23.87 keV. The splitting has the sign of eQVzz, for the excited level's tabulated quadrupole moment Q of −132 mb (Stone, IAEA, INDC(NDS)-0833, 2021).", "The isomer shift is against CaSnO₃ or SnO₂, from the density at the nucleus by a straight line that is fitted to the measured shifts of 27 sites. How well it ranks similar crystals hasn't been tested.", "Spin–orbit coupling is left out, which can move the gradients at and beside Sn and Bi. In our tests it moved some heavy elements' by next to nothing, and Bi's in Bi₂Se₃ by over half."], "values": {"sites": {"Sn": {"isomer_shift_mm_per_s": 2.29, "quadrupole_splitting_mm_per_s": 0.39, "Vzz_1e21_V_per_m2": -4.59, "asymmetry": 0.33, "Vzz_axis": "at 60° to its shortest bond (to Sn)"}}}, "structure": {"cell": {"a": 23.846, "b": 4.995, "c": 5.045, "beta": 93.77}, "sites": [["Ba", "2a", 0, 0, 0], ["Ba", "4i", 0.1529, 0, 0.4944], ["Sn", "4i", 0.2729, 0, 0.1214], ["Bi", "2d", 0, 0.5, 0.5], ["Bi", "4i", 0.394, 0, 1.0018]], "relaxed_in": "r²SCAN+rVV10", "starting_structure": "a calculated one from the Alexandria database"}, "ground_state": {"method": "r²SCAN+rVV10", "program": "dft", "energy_above_hull_meV_per_atom": 53, "magnetic_order": "none"}, "notes_on_the_results": {"notes": ["By Löwdin's projections, Sn's valence shell holds 1.45 s and 2.66 p electrons, of which the p orbital along the axis of Vzz holds 0.95 electrons, and the two across it 0.85 each on average. These counts move charge from anions to cations, so they compare only between sites with like neighbours, and to about 0.03 electron. In our tests an imbalance of under 0.2 electron followed the gradient poorly. In a few test crystals an s electron was worth about +3.6 mm/s of shift, and a p electron −0.4."]}, "run_times": {"this_property": ["r²SCAN+rVV10 single point with electric field gradients, 2 runs (8 atoms): 22 s (720 k-points) and 40 s (1,440 k-points) on 16 vCPUs (AMD EPYC).", "r²SCAN+rVV10 single point (8 atoms, 320 k-points): 18 s on 16 vCPUs (AMD EPYC).", "Together these used 21 vCPU-minutes."]}}